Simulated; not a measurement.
{"film": "amorphous In–Ga oxide (In:Ga = 1:5)", "defect": "one added H", "series": "Added H atoms in amorphous In–Ga oxide (In:Ga = 1:5), from site to site", "method": "Plane-wave PAW DFT in our DFT code, at the one k-point (¼, ¼, ¼) and at the film's own fixed lattice. r²SCAN found the structures, with the middle of a smooth cutoff at 330 eV in the searches and then at 540 eV. HSE06, DD-PBE0 and HISS are single points at those structures, at 510 eV. DD-PBE0 has 1/ε∞ = 0.298 of exact exchange, by the film's calculated ε∞, and HISS is a double range-separated hybrid. An even number of electrons was relaxed without spin, and then tested for a lower magnetic state in r²SCAN, but in the hybrids only at saddles with a narrow gap. \"HSE06, relaxed\" is no single point, but has each structure converged again in HSE06. At each charge DFT relaxed starting structures about the site, and for a full shell that stayed there a learned potential proposed more. The lowest form at the site was taken, which needn't be the lowest in the cell. Where hops were searched, it then settled, step by step, into any lower minimum that it reaches with its electrons kept, either over less than 0.2 eV or, if that minimum is no hop away, by a way no higher than its lowest hop. Values are for the settled form unless they say otherwise. H was searched throughout one sphere, of radius 3.5 Å about an O, so its forms lie at different places. At +1 it's a hydroxyl. At −1 it was searched as H⁻ on metal, and separately as a hydroxyl beside two electrons that metals trap within 4.2 Å of the H, and a level takes the lower of those in each method unless it says otherwise. That second search mostly began by drawing two metals together as the O between them made way. It had no learned potential, hops or settling, so how fast its form arises is unknown, and charge 0 wasn't started from it. A hop moves an O or H by over 1.5 Å to another site, or changes what an H is bonded to. It keeps any trapped electrons at every minimum and saddle on its way, and in r²SCAN has a barrier back of at least 0.15 eV. Its barrier is r²SCAN's highest saddle over the start, with no zero-point energy or correction for images. Where it has several, those within 0.1 eV of that one were tested too, and some lower ones, as where its prefactor is large. Its rate adds the waiting time over any of them that lengthens the wait by a quarter or more in some method. An untested one may still be the slowest. A rate is along that one way, and counts no time in any minimum but the start. A hop's end may fall further. A single hop may be undone, so these aren't the activation energies of diffusion. Climbing-image nudged elastic bands (NEBs) ran towards the likeliest neighbouring minima. A saddle was sought at each hump, and any that converged was relaxed down both sides, until saddles, or NEBs with no hump, joined the two ends, or a few rounds had run. The lowest hops found are given, with each sort of end in turn. Rates are from harmonic transition-state theory with quantum modes and no thermal expansion, times Skodje and Truhlar's tunnelling factor for a parabolic barrier. A prefactor is one saddle's rate divided by exp(−barrier/kT), so it includes the zero-point energy, which the barrier leaves out. Every method's rate has r²SCAN's prefactor, in which any other mode within 15 cm⁻¹ of zero counts as 15. The modes are the whole cell's, at the lower cutoff. Structures and charges are r²SCAN's. In, Ga and Zn count as bonded to O within 2.65, 2.35 and 2.5 Å, and to H within 2.45, 2.2 and 2.25. A bond to O is broken or made if it passes that by 0.15 Å on both sides. Coordinates are in Å from the O, the vacant site, the H or the middle of two H.", "film's_making": "The film is modelled by 8 cubic, periodic and stoichiometric cells of 180 atoms, with no surface and no hydrogen of their own. A learned potential cooled each from a melt, at 10 K/ps from 1,900 to 700 K, at no pressure. r²SCAN relaxed the cells to zero pressure, though a cube keeps a shear stress of about 1 GPa, and aged them: it put a vacancy (neutral, and +2) or a proton at each O, or a hydride beside each metal atom, relaxed, undid that and relaxed again, and kept any form that was over 0.04 eV lower with no O–O or metal–metal bond. A wider search can still find lower ones. A sputtered or ALD film isn't made so, and its structure may differ.", "known_errors": "At 34 sites r²SCAN's search was repeated with twice the effort and another seed. Of their 50 lowest barriers, 37 stayed within 0.05 eV. The rest moved by a median of 24%, and three several-fold, mostly as the defect began in another form. At the full cutoff and with opposite finite differences, 12 hops' r²SCAN prefactors moved by 0.08 of a decade (root mean square; 20%), but the harmonic approximation itself wasn't tested. Converged again in cells eight times as large, in r²SCAN at the lower cutoff, 61 barriers moved by 0.10 eV (root mean square; 12% of their mean), and most where the defect rearranges the film widely. Nine more had saddles whose filled level lay over r²SCAN's conduction edge or within 0.3 eV of it, and at least four of those ionised. Even with their electrons kept at the defect, the nine fell by 25% on average (17% in HSE06 at those structures), and two by over 75%. At the same structures, 31 r²SCAN barriers differed in VASP by 0.05 eV (root mean square; 6%). Against the RPA at the same structures, 36 barriers of defects with H were on average 12% lower in r²SCAN, and 7 to 8% in HSE06 and DD-PBE0, while HISS's scattered by 12%. For 24 of bare vacancies, the root mean square difference was 5% in HSE06 and DD-PBE0, 10% in r²SCAN and 14% in HISS. ", "lab_check": "We found no measurement of single hops in a film, or of H⁻'s, so only H⁺'s long-range diffusion was tested. For H⁺ in crystalline In₂O₃, HSE06's diffusivity at 450 °C was 6 times the measured one, within our bar of 30 times, but its activation energy was 44% (0.21 eV) too high, which misses our bar of 25%. In amorphous InGaZnO₄, HSE06's diffusivity (a geometric mean of eight cells) was off from four measured ones by a factor of 12 (from the logarithms' root mean square), within the bar of 30, being about 12 times too low at 100 °C and 19 times too high at 400. Its activation energy was 54% (0.44 eV) over the slope through those four, which misses the bar of 25%, and the other methods' were 46 to 68% over. The search was widened after the first comparison, in which HSE06 had a factor of 14 and 61%. The four are from one study, by way of a later paper's figure, of films rich in H whose ratio we took to be 1:1:1, and don't lie on one line: deuterium's slope up to 200 °C is 0.89 eV, and H's from 300 °C is 1.29. In crystalline ZnO, where we set no bar as measured slopes disagree, HSE06's diffusivity at 300 °C was about 85 times two measured ones, which traps may lower. Models of films' anneals and transistors' drift that were built on like calculations have missed their tests against measurements.", "cell": {"atoms": "In12 Ga60 O108", "side_Å": 13.06, "film's_density_g/cm³": 5.5}, "site": "cell 4, site 110, an O that was chosen at random, apart from its cell's others", "charges": [{"charge": "+1", "start": {"hydrogen_is": "a hydroxyl", "hydrogen": [{"nearest_O_Å": 0.977, "next_O_Å": 1.95, "between_those_O_Å": 2.78, "nearest_O's_metals": "Ga at 1.90 Å (4 O), Ga at 2.06 Å (5 O)", "Bader_charge_e": 0.63}]}, "search": "34 relaxations at neighbouring places, 40 NEBs and 42 saddles", "hops": [{"hop": "the proton moves to another O", "saddles_on_the_way": 3, "H_moves_Å": [1.08], "film's_change": {"furthest_move": "O by 0.59 Å", "move_over_0.5_Å": "3 O", "bonds_broken": "2 Ga–O", "bonds_made": "2 Ga–O"}, "saddle": {"its_unstable_mode_moves_most": "H", "hydrogen": [{"nearest_O_Å": 1.221, "next_O_Å": 1.23, "between_those_O_Å": 2.43, "nearest_O's_metals": "Ga at 1.83 Å (4 O), In at 2.18 Å (6 O)", "Bader_charge_e": 0.63}], "atoms_within_3.5_Å_of_the_moving_H_xyz": "H 0.00 0.00 0.00; O -0.44 -0.44 1.05; O 0.76 0.30 -0.92; Ga 1.13 -0.20 1.95; O -1.41 2.03 0.21; Ga 0.86 -1.28 -2.08; Ga 1.27 2.07 -1.28; O -1.09 -1.40 -2.14; In -2.31 0.57 1.56; O -3.05 -0.28 -0.24; O 2.80 0.12 1.33; Ga -2.37 -1.81 -0.94; O 1.14 2.43 1.76; O 1.34 -2.07 2.09; Ga 3.20 -0.08 -0.50; Ga -0.10 -3.01 1.45; Ga -0.63 2.97 1.57; O -1.49 -3.12 0.15", "imaginary_wavenumber_cm⁻¹": 852}, "end": {"hydrogen_is": "a hydroxyl", "hydrogen": [{"nearest_O_Å": 0.983, "next_O_Å": 1.95, "between_those_O_Å": 2.74, "nearest_O's_metals": "Ga at 1.85 Å (4 O), In at 2.24 Å (6 O)", "Bader_charge_e": 0.63}]}, "end_over_the_start_eV": {"r²SCAN": 0.25, "HSE06": 0.25, "DD-PBE0": 0.25, "HISS": 0.28, "HSE06, relaxed": 0.24}, "barrier_eV": {"r²SCAN": 0.44, "HSE06": 0.44, "DD-PBE0": 0.46, "HISS": 0.49, "HSE06, relaxed": 0.44}, "barrier's_range_across_methods": {"eV": 0.05, "percent_of_their_mean": 11}, "zero-point_change_eV": -0.13, "other_saddles_that_slow_it": [{"over_r²SCAN's_highest_eV": {"r²SCAN": -0.13, "HSE06": -0.12, "DD-PBE0": -0.13, "HISS": -0.12}, "imaginary_wavenumber_cm⁻¹": 93, "zero-point_change_eV": -0.02, "prefactor_THz": {"100 °C": 16.0, "250 °C": 16.0, "400 °C": 16.0}}], "rates": {"100 °C": {"prefactor_THz": 610.0, "log10_of_the_rate_per_second": {"r²SCAN": 8.6, "HSE06": 8.6, "DD-PBE0": 8.3, "HISS": 7.9, "HSE06, relaxed": 8.6}, "range_in_decades": 0.7, "H's_rate_over_D's": 2.7}, "250 °C": {"prefactor_THz": 190.0, "log10_of_the_rate_per_second": {"r²SCAN": 9.8, "HSE06": 9.8, "DD-PBE0": 9.6, "HISS": 9.3, "HSE06, relaxed": 9.8}, "range_in_decades": 0.5, "H's_rate_over_D's": 2.0}, "400 °C": {"prefactor_THz": 100.0, "log10_of_the_rate_per_second": {"r²SCAN": 10.5, "HSE06": 10.5, "DD-PBE0": 10.3, "HISS": 10.1, "HSE06, relaxed": 10.5}, "range_in_decades": 0.4, "H's_rate_over_D's": 1.7}}, "notes": ["Its rates, and H's over D's (in r²SCAN), count the other saddle given too, while the barrier and the prefactor beside them are those of r²SCAN's highest alone. A height over it is from single points at both saddles, as the search left them, with spin tested only at a narrow gap. Relaxed HSE06 takes HSE06's."]}, {"hop": "the proton moves to another O", "saddles_on_the_way": 2, "H_moves_Å": [1.27], "film's_change": {"furthest_move": "Ga by 0.96 Å", "move_over_0.5_Å": "1 Ga and 3 O", "bonds_broken": "2 Ga–O", "bonds_made": "1 In–O and 4 Ga–O"}, "saddle": {"its_unstable_mode_moves_most": "H", "hydrogen": [{"nearest_O_Å": 1.19, "next_O_Å": 1.28, "between_those_O_Å": 2.35, "nearest_O's_metals": "Ga at 1.86 Å (4 O), Ga at 2.09 Å (5 O), In at 2.29 Å (6 O)", "Bader_charge_e": 0.62}], "atoms_within_3.5_Å_of_the_moving_H_xyz": "H 0.00 0.00 0.00; O -0.58 -0.81 -0.65; O 1.15 0.47 0.31; Ga 1.48 -1.07 -0.93; Ga -1.98 -1.56 0.30; O -1.02 2.15 1.42; In -0.86 0.28 -2.64; Ga 1.70 2.23 -0.02; O -0.77 2.21 -1.63; O -2.64 -0.09 1.08; O 1.16 -0.65 -2.68; Ga -1.70 2.68 -0.15; O 1.53 -2.82 -0.26; O -0.34 -0.26 3.21; O -1.04 -2.93 1.25; Ga 1.45 0.22 3.10; O -2.87 -0.01 -1.98", "imaginary_wavenumber_cm⁻¹": 1017}, "end": {"hydrogen_is": "a hydroxyl", "hydrogen": [{"nearest_O_Å": 0.979, "next_O_Å": 2.13, "between_those_O_Å": 2.67, "nearest_O's_metals": "Ga at 1.91 Å (4 O), Ga at 2.12 Å (5 O), In at 2.44 Å (6 O)", "Bader_charge_e": 0.61}]}, "end_over_the_start_eV": {"r²SCAN": 0.57, "HSE06": 0.63, "DD-PBE0": 0.67, "HISS": 0.8, "HSE06, relaxed": 0.62}, "barrier_eV": {"r²SCAN": 0.84, "HSE06": 0.9, "DD-PBE0": 0.95, "HISS": 1.08, "HSE06, relaxed": 0.9}, "barrier's_range_across_methods": {"eV": 0.25, "percent_of_their_mean": 26}, "zero-point_change_eV": -0.16, "rates": {"100 °C": {"prefactor_THz": 12000.0, "log10_of_the_rate_per_second": {"r²SCAN": 4.8, "HSE06": 3.9, "DD-PBE0": 3.2, "HISS": 1.5, "HSE06, relaxed": 3.9}, "range_in_decades": 3.3, "H's_rate_over_D's": 4.5}, "250 °C": {"prefactor_THz": 3000.0, "log10_of_the_rate_per_second": {"r²SCAN": 7.4, "HSE06": 6.8, "DD-PBE0": 6.3, "HISS": 5.0, "HSE06, relaxed": 6.8}, "range_in_decades": 2.4, "H's_rate_over_D's": 2.9}, "400 °C": {"prefactor_THz": 1500.0, "log10_of_the_rate_per_second": {"r²SCAN": 8.9, "HSE06": 8.5, "DD-PBE0": 8.1, "HISS": 7.1, "HSE06, relaxed": 8.4}, "range_in_decades": 1.8, "H's_rate_over_D's": 2.4}}, "notes": ["Its prefactor is unusually large, as the modes are much softer at the saddle. The harmonic rate may be too high, or another of its saddles may limit it."]}, {"hop": "the proton moves to another O", "saddles_on_the_way": 3, "H_moves_Å": [2.21], "film's_change": {"furthest_move": "Ga by 0.98 Å", "move_over_0.5_Å": "1 Ga, 3 O and 1 In", "bonds_broken": "2 Ga–O", "bonds_made": "2 In–O and 4 Ga–O"}, "saddle": {"its_unstable_mode_moves_most": "H", "hydrogen": [{"nearest_O_Å": 1.215, "next_O_Å": 1.22, "between_those_O_Å": 2.42, "nearest_O's_metals": "Ga at 1.88 Å (4 O), Ga at 1.88 Å (4 O), In at 2.41 Å (7 O)", "Bader_charge_e": 0.63}], "atoms_within_3.5_Å_of_the_moving_H_xyz": "H 0.00 0.00 0.00; O -0.75 -0.96 -0.02; O 0.55 1.08 0.16; In -0.60 -0.06 2.21; Ga 0.00 1.81 -1.43; Ga -0.21 -2.50 -0.93; Ga -2.60 -0.69 0.18; O 1.28 -1.11 2.18; O -2.32 0.75 1.33; O -1.80 1.49 -1.76; Ga 1.43 2.14 1.49; O 1.09 -2.01 -2.05; O 0.94 1.24 -2.85; O 3.15 -0.50 -0.61; O 0.31 1.63 2.94; O -1.18 -0.96 -3.14", "imaginary_wavenumber_cm⁻¹": 794}, "end": {"hydrogen_is": "a hydroxyl", "hydrogen": [{"nearest_O_Å": 0.986, "next_O_Å": 1.75, "between_those_O_Å": 2.65, "nearest_O's_metals": "Ga at 1.90 Å (4 O), Ga at 1.91 Å (4 O), In at 2.53 Å (7 O)", "Bader_charge_e": 0.63}]}, "end_over_the_start_eV": {"r²SCAN": 0.82, "HSE06": 0.93, "DD-PBE0": 1.0, "HISS": 1.19, "HSE06, relaxed": 0.93}, "barrier_eV": {"r²SCAN": 0.99, "HSE06": 1.1, "DD-PBE0": 1.18, "HISS": 1.41, "HSE06, relaxed": 1.1}, "barrier's_range_across_methods": {"eV": 0.42, "percent_of_their_mean": 36}, "zero-point_change_eV": -0.2, "rates": {"100 °C": {"prefactor_THz": 14000.0, "log10_of_the_rate_per_second": {"r²SCAN": 2.8, "HSE06": 1.3, "DD-PBE0": 0.2, "HISS": -2.9, "HSE06, relaxed": 1.3}, "range_in_decades": 5.7, "H's_rate_over_D's": 3.6}, "250 °C": {"prefactor_THz": 3800.0, "log10_of_the_rate_per_second": {"r²SCAN": 6.0, "HSE06": 5.0, "DD-PBE0": 4.2, "HISS": 2.0, "HSE06, relaxed": 5.0}, "range_in_decades": 4.1, "H's_rate_over_D's": 2.6}, "400 °C": {"prefactor_THz": 1900.0, "log10_of_the_rate_per_second": {"r²SCAN": 7.9, "HSE06": 7.0, "DD-PBE0": 6.4, "HISS": 4.7, "HSE06, relaxed": 7.0}, "range_in_decades": 3.2, "H's_rate_over_D's": 2.2}}, "notes": ["Its prefactor is unusually large, as the modes are much softer at the saddle. The harmonic rate may be too high, or another of its saddles may limit it."]}]}, {"charge": "−1", "start": {"hydrogen_is": "H on metal", "hydrogen": [{"nearest_O_Å": 2.438, "its_metals": "Ga at 1.52 Å (3 O)", "Bader_charge_e": -0.36}]}, "search": "40 relaxations at neighbouring places, 14 NEBs and 20 saddles", "ionising": "It can give electrons to the conduction band, as it becomes a hydroxyl. In r²SCAN the lowest such way found has its top 1.47 eV over the start. That is only an upper bound, and has no rate, since the band lies well over its true edge at this k-point.", "hops": [{"hop": "from H on metal to a hydroxyl", "saddles_on_the_way": 2, "H_moves_Å": [1.41], "film's_change": {"furthest_move": "Ga by 0.78 Å", "move_over_0.5_Å": "1 Ga and 2 O", "bonds_broken": "1 Ga–O", "bonds_made": "2 Ga–O"}, "saddle": {"its_unstable_mode_moves_most": "H", "hydrogen": [{"nearest_O_Å": 1.333, "next_O_Å": 2.62, "between_those_O_Å": 3.07, "nearest_O's_metals": "Ga at 1.96 Å (5 O), Ga at 2.04 Å (5 O), Ga at 2.11 Å (5 O)", "its_metals": "Ga at 1.68 Å (3 O)", "Bader_charge_e": 0.11}], "atoms_within_3.5_Å_of_the_moving_H_xyz": "H 0.00 0.00 0.00; O 0.39 -1.15 0.56; Ga 0.52 1.51 -0.52; Ga 0.29 -2.06 -1.18; Ga 2.46 -0.80 0.37; O 2.39 1.01 -0.31; O -2.02 1.33 1.06; Ga 0.43 -0.93 2.58; O -1.65 -2.01 -1.30; O 2.21 -0.49 2.25; O 0.53 1.89 2.54; O -1.94 1.42 -2.15; O 2.30 -2.00 -1.09; O 0.15 3.23 0.19; O 0.22 -1.43 -2.94; Ga -2.66 1.84 -0.55; O -1.40 -1.42 2.75; O 1.01 2.40 -2.24", "imaginary_wavenumber_cm⁻¹": 1111}, "end": {"hydrogen_is": "a hydroxyl", "hydrogen": [{"nearest_O_Å": 0.976, "next_O_Å": 2.25, "between_those_O_Å": 3.15, "nearest_O's_metals": "Ga at 2.05 Å (5 O), Ga at 2.06 Å (5 O)", "Bader_charge_e": 0.57}], "trapped_electrons": {"of_the_highest_filled_level": "Ga with 3 O has 30% (and gains 0.90 e)"}}, "end_over_the_start_eV": {"r²SCAN": 0.49, "HSE06": 0.48, "DD-PBE0": 0.57, "HISS": 0.75, "HSE06, relaxed": 0.46}, "barrier_eV": {"r²SCAN": 0.87, "HSE06": 0.91, "DD-PBE0": 0.96, "HISS": 1.08, "HSE06, relaxed": 0.91}, "barrier's_range_across_methods": {"eV": 0.21, "percent_of_their_mean": 22}, "zero-point_change_eV": -0.08, "rates": {"100 °C": {"prefactor_THz": 220.0, "log10_of_the_rate_per_second": {"HSE06": 2.1, "DD-PBE0": 1.4, "HISS": -0.2, "HSE06, relaxed": 2.1}, "range_in_decades": 2.3, "H's_rate_over_D's": 3.5}, "250 °C": {"prefactor_THz": 82.0, "log10_of_the_rate_per_second": {"HSE06": 5.2, "DD-PBE0": 4.7, "HISS": 3.5, "HSE06, relaxed": 5.2}, "range_in_decades": 1.7, "H's_rate_over_D's": 2.2}, "400 °C": {"prefactor_THz": 54.0, "log10_of_the_rate_per_second": {"HSE06": 6.9, "DD-PBE0": 6.6, "HISS": 5.7, "HSE06, relaxed": 6.9}, "range_in_decades": 1.3, "H's_rate_over_D's": 1.9}}, "notes": ["At the saddle, in r²SCAN, the highest filled level lies over the conduction edge or within 0.3 eV of it, so in a larger cell the band may take its electrons.", "At the end, in r²SCAN and HSE06, the highest filled level lies over the conduction edge or within 0.3 eV of it, so in a larger cell the band may take its electrons."]}]}], "note_on_the_runs": "A run of rough relaxations has up to four, with the time of all and the steps of the longest.", "run_times": ["rough r²SCAN relaxations of a search, in our DFT code, 22 runs (181 atoms): 237 to 4,778 s each on 4 vCPUs (AMD EPYC, Intel Xeon).", "rough r²SCAN bands, with their saddles and descents, in our DFT code, 54 runs (181 atoms): 236 to 5,719 s each on 4 vCPUs (AMD EPYC, Intel Xeon).", "r²SCAN saddle search and single point, in our DFT code, 5 runs (181 atoms): 358 to 1,906 s each on 8 vCPUs (Intel Xeon).", "single points in HSE06, DD-PBE0, HISS, with the search for lower states, in our DFT code, 8 runs (181 atoms): 776 to 2,878 s each on 16 vCPUs (AMD EPYC, Intel Xeon).", "HSE06 saddle search and single point, in our DFT code, 4 runs (181 atoms): 659 to 1,508 s each on 16 vCPUs (AMD EPYC, Intel Xeon).", "r²SCAN relaxation and single point, in our DFT code, 4 runs (181 atoms): 199 to 1,010 s each on 8 vCPUs (AMD EPYC, Intel Xeon).", "HSE06 relaxation and single point, in our DFT code, 4 runs (181 atoms): 568 to 827 s each on 16 vCPUs (AMD EPYC, Intel Xeon).", "the whole cell's rough r²SCAN force constants, by finite differences, in our DFT code, 6 runs (181 atoms): 3,776 to 9,905 s each on 16 vCPUs (AMD EPYC, Intel Xeon).", "the whole cell's rough r²SCAN force constants, by finite differences, in our DFT code (181 atoms): 208 s on one H100.", "single points in r²SCAN, HSE06, DD-PBE0, HISS, with the search for lower states, in our DFT code, 2 runs (181 atoms): 42 to 43 s each on one H100."]}